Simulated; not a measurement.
{"formula": "La2MgPd4Al3", "space_group": "P-4m2", "property": "Bader charges", "method": {"name": "r²SCAN, with Bader's analysis of the density", "program": "our DFT code", "known_error": "In our tests on over 100 crystals, our DFT code's and VASP's mean charges of an element differed by 0.01 e in the median, and by about 0.3 e at most, in perchlorates, where our DFT code's match a calculation with all the electrons."}, "notes": ["Sites are numbered by element in the order of the structure's list, and are given only where an element's atoms differ by 0.05 e or more.", "A Bader charge is not an oxidation state: in a salt it's usually smaller, and in an alloy it also counts how the atoms share the space.", "Our own script averages the atoms' charges, and gives any maximum of the density on a bond between two like atoms of a non-metal or metalloid to those atoms.", "Electrons between the atoms, as in an electride, count as an atom's unless the density has a maximum there."], "values": {"mean_charges_e": {"La": 1.55, "Mg": 1.48, "Pd": -2.11, "Al": 1.29}, "charges_of_unlike_sites_e": {"Pd1": -1.74, "Pd2": -1.77, "Pd3": -2.46, "Al1": 0.96, "Al2": 1.45}, "mean_basin_volumes_Å3": {"La": 22.7, "Mg": 6.7, "Pd": 29.3, "Al": 10.9}}, "structure": {"cell": {"a": 4.411, "c": 10.371}, "sites": [["La", "2g", 0, 0.5, 0.258], ["Mg", "1a", 0, 0, 0], ["Pd", "1c", 0.5, 0.5, 0.5], ["Pd", "1d", 0, 0, 0.5], ["Pd", "2g", 0, 0.5, 0.8616], ["Al", "1b", 0.5, 0.5, 0], ["Al", "2g", 0, 0.5, 0.6169]], "relaxed_in": "r²SCAN", "starting_structure": "a calculated one from the Alexandria database"}, "ground_state": {"method": "r²SCAN", "program": "our DFT code", "energy_above_hull_meV_per_atom": 22, "magnetic_order": "none"}, "run_times": {"this_property": ["Our DFT code, r²SCAN single point with Bader charges (10 atoms, 432 k-points): 49 s on 4 vCPUs (AMD EPYC)."]}}